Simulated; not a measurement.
{"formula": "Ca2FeO4", "space_group": "I4/mmm", "property": "electric field gradients and quadrupole couplings", "method": {"name": "r²SCAN+U (U = 2.5 eV on Fe)", "program": "dft", "known_error": "In our tests on 74 crystals, none a known magnet or with a U, 83 quadrupole couplings lay typically 10% from the measured ones, but small ones can be far off, and in four salts with nearly degenerate d orbitals Fe's Mössbauer splittings were mostly 1.6 to 3 times too large."}, "notes": ["The gradients are for atoms at rest. Vzz is the tensor's principal value of largest size. A coupling is the size of eQVzz/h, for the isotope's tabulated quadrupole moment Q (Stone, IAEA, INDC(NDS)-0833, 2021). A site's number counts its element's sites in the structure's order.", "The gradients are those of the magnetic state, whose order, uneven filling of the orbitals or slight distortion can give a site a gradient or an asymmetry that the structure's symmetry forbids. Where it makes a site's atoms differ, the largest is given. An NQR line leaves out the hyperfine field of that order, which would split it.", "The remaining notes are on the crystal's structure and ground state.", "r²SCAN+U can choose the wrong magnetic order, or give one to a crystal that really has none."], "caution": "Some of these results are doubtful; see the notes after them.", "structure": {"cell": {"a": 3.759, "c": 11.759}, "sites": [["Ca", "4e", 0, 0, 0.3563], ["Fe", "2a", 0, 0, 0], ["O", "4c", 0, 0.5, 0], ["O", "4e", 0, 0, 0.1643]], "relaxed_in": "r²SCAN+U (U = 2.5 eV on Fe)", "starting_structure": "a calculated one from the Alexandria database"}, "values": {"sites": {"Ca": {"Vzz_1e21_V_per_m2": -2.59, "asymmetry": 0.0, "isotope": "43Ca", "quadrupole_coupling_size_MHz": 2.55, "highest_NQR_line_MHz": 0.547}, "Fe": {"Vzz_1e21_V_per_m2": -0.72, "asymmetry": 0.0}, "O1": {"Vzz_1e21_V_per_m2": 10.6, "asymmetry": 0.14, "Vzz_axis": "at right angles to c (towards a neighbouring Fe)", "isotope": "17O", "quadrupole_coupling_size_MHz": 6.55, "highest_NQR_line_MHz": 1.96}, "O2": {"Vzz_1e21_V_per_m2": 6.09, "asymmetry": 0.0, "Vzz_axis": "along c (towards a neighbouring Fe)", "isotope": "17O", "quadrupole_coupling_size_MHz": 3.77, "highest_NQR_line_MHz": 1.13}}}, "ground_state": {"method": "r²SCAN+U", "program": "dft", "energy_above_hull_meV_per_atom": 6, "magnetic_order": "ferromagnetic"}, "notes_on_the_results": {"notes": ["By Löwdin's projections, O1's p orbital along the axis of Vzz holds 1.53 electrons, and the two across it 1.76 each on average; O2's p orbital along the axis of Vzz holds 1.57 electrons, and the two across it 1.74 each on average. These counts move charge from anions to cations, so they compare only between sites with like neighbours, and to about 0.03 electron. In our tests such counts followed large changes of a gradient, but not always those of about 10%.", "At Ca and Fe, a coarser mesh of k-points may change the gradient by up to a quarter, or by 0.04 × 10²¹ V/m² where it is small.", "The remaining notes are on the crystal's structure and ground state.", "Another structure of this formula, one built by analogy in space group Pbca, lies 5 meV per atom below the crystal.", "The Fe ions lie on a symmetry axis and, by a rough count from the net moment, may have their d level partly filled, and no run started from a Jahn–Teller distortion that alternates from ion to ion. So r²SCAN+U could have missed a gap that needs such a distortion, or an order of the orbitals or charges.", "The electrons with a U may settle in several states, and this is the lowest that a search found in this cell.", "The crystal comes out as a metal with its U, which suits insulators: a U favours moments, and an order of charges or orbitals that would open a gap can be missed."]}, "run_times": {"this_property": ["r²SCAN+U single point with electric field gradients, 2 runs (7 atoms, spin-polarised): 16 s (2,304 k-points) and 45 s (6,561 k-points) on 16 vCPUs (AMD EPYC).", "r²SCAN+U single point (7 atoms, 2,304 k-points, spin-polarised): 26 s on 16 vCPUs (AMD EPYC).", "Together these used 23 vCPU-minutes."]}}